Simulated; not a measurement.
{"formula": "FeNbMoO6", "space_group": "P4_2nm", "property": "magnetocrystalline anisotropy and orbital moments", "method": {"name": "r²SCAN with spin–orbit coupling, by second variation with a local stand-in for r²SCAN's exchange–correlation kernel in the spins' response", "program": "dft", "known_error": "On insulators with first-row d³ or high-spin d⁵ ions in our tests, it missed the measured anisotropy by up to 0.35 meV per magnetic atom."}, "notes": ["The finest k-mesh has 1,176 points, with 221 empty bands and a smearing of 0.1 eV.", "In the calculated order, spins are parallel out to 3.13 Å, and opposed in half of the Fe–Mo pairs at 3.65 Å and in all of the Fe–Fe pairs at 4.68 Å. The real crystal's pattern can be another.", "An element's sites are numbered as they come in the structure.", "The remaining notes are on the crystal's structure and ground state.", "The gap in r²SCAN+U may be too narrow, but a U on Mo or W can also open a gap in a crystal that is really a metal.", "r²SCAN+U can choose the wrong magnetic order, or give one to a crystal that really has none."], "caution": "Some of these results are doubtful; see the notes after them.", "values": {"anisotropy_constant_MJ_per_m3": null}, "structure": {"cell": {"a": 4.683, "c": 9.362}, "sites": [["Fe", "2a", 0, 0, 0], ["Nb", "2a", 0, 0, 0.3382], ["Mo", "2a", 0, 0, 0.6652], ["O", "4c", 0.1934, 0.1934, 0.497], ["O", "4c", 0.2077, 0.2077, 0.8201], ["O", "4c", 0.2151, 0.2151, 0.1766]], "relaxed_in": "r²SCAN+U (U = 2.5 eV on Fe and 2.7 eV on Mo)", "starting_structure": "a calculated one from the Alexandria database"}, "ground_state": {"method": "r²SCAN+U", "program": "dft", "energy_above_hull_meV_per_atom": 56, "magnetic_order": "antiferromagnetic"}, "notes_on_the_results": {"notes": ["None of the figures below is given as a value, since r²SCAN loses the gap that the crystal has in its ground state.", "Spin–orbit coupling is added to the collinear state by second variation. In r²SCAN the spin moments within atomic spheres are Fe ±3.43, Nb ±0.03, Mo ±0.51, O2 ±0.05 μB. This calculation leaves out the U, so its moments and gap differ from the ground state's. The magnetic atoms are taken to be those of Fe and Mo.", "The spins come out lying in the plane at right angles to c. Along c they cost 0.287 meV per magnetic atom more, so K = −0.90 MJ/m³.", "Orbital moments within atomic spheres, in second variation, with the spins along c and then along a, and positive where parallel to the atom's spin: Fe 0.038 and 0.044; Nb −0.001 and −0.003; Mo −0.040 and −0.044 μB."]}, "run_times": {"this_property": ["r²SCAN single point with force-theorem magnetic anisotropy, 3 runs (36 atoms, spin-polarised): from 2.3 min (32 k-points) to 15 min (147 k-points, 1,176-point k-mesh for the non-self-consistent bands) on 16 vCPUs (AMD EPYC), summing to 21 min.", "pymatgen, Ewald sums of magnetic dipoles: 2 s on 4 vCPUs (AMD EPYC).", "Together these used 5.6 vCPU-hours."]}}